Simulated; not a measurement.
{"formula": "Pb2AcUS6", "space_group": "R3", "property": "band gap", "method": {"name": "HSE06, without phonons or spin–orbit coupling", "program": "dft", "known_error": "We have no test on such magnets, and in our tests on four magnetic dioxides of actinides HSE06 missed the measured gap by 0.3 eV on average."}, "notes": ["Whether the gap is direct is judged in the zone of the magnetic cell, which is twice as large as the crystal's primitive cell and folds its bands.", "Spin–orbit coupling, which is left out, splits a partly filled f shell, and may change this gap markedly.", "The remaining notes are on the crystal's structure and ground state.", "A partly filled 5f shell has several states in r²SCAN, and a calculation can end in one that is up to 0.1 eV per atom above the lowest, with another gap and another ranking of the magnetic orders.", "The ground state's moments on uranium are the spins alone, without the orbital moments that spin–orbit coupling brings. The real moments on uranium, and their order, may be quite different, or they may vanish.", "r²SCAN puts the filled 5f levels of uranium too high and the empty ones too low, so the real gap may be much wider than r²SCAN's.", "r²SCAN+rVV10 can choose the wrong magnetic order, or give one to a crystal that really has none."], "structure": {"cell": {"a": 7.315, "c": 18.573}, "sites": [["Pb", "3a", 0, 0, 0], ["Pb", "3a", 0, 0, 0.4922], ["Ac", "3a", 0, 0, 0.2078], ["U", "3a", 0, 0, 0.6986], ["S", "9b", 0.0038, 0.3844, 0.437], ["S", "9b", 0.0568, 0.6708, 0.2749]], "relaxed_in": "r²SCAN+rVV10", "starting_structure": "a calculated one from the Alexandria database"}, "values": {"band_gap_eV": 2.16, "gap_type": "indirect, but nearly direct", "least_direct_gap_eV": 2.18, "band_gap_with_spin_orbit_eV": null}, "ground_state": {"method": "r²SCAN+rVV10", "program": "dft", "energy_above_hull_meV_per_atom": 95, "band_gap_eV": 1.43, "band_gap_with_spin_orbit_eV": 1.15, "magnetic_order": "antiferromagnetic"}, "notes_on_the_results": {"notes": ["HSE06 with spin–orbit coupling isn't set up here for magnets. The change that the coupling makes in r²SCAN+rVV10 would leave a gap of 1.89 eV, but what it does to this partly filled shell there needn't hold in HSE06.", "The remaining notes are on the crystal's structure and ground state.", "The spins lie 7.3 Å or more apart and hardly couple, so they would be paramagnetic at all but the lowest temperatures."]}, "run_times": {"this_property": ["HSE06 single point with band energies, 2 runs (20 atoms, 12 k-points, bands at 4 k-points, spin-polarised): 14 to 17 min each on 32 vCPUs (Intel Xeon).", "PBEsol+U single point, 2 runs (20 atoms, 4 k-points, spin-polarised): 45 to 49 s each on 4 vCPUs (Intel Xeon).", "PBEsol+U search for the lowest filling of the orbitals (20 atoms, 4 k-points, spin-polarised, light settings): 44 s on 4 vCPUs (Intel Xeon).", "HSE06 single point with band energies, with its SCF unconverged (20 atoms, 12 k-points, bands at 4 k-points, spin-polarised): 3.9 min on 32 vCPUs (Intel Xeon).", "Together these used 19 vCPU-hours."]}}